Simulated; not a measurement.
{"formula": "RbZn13", "space_group": "Fm-3c", "property": "relaxed structure and formation energy", "method": {"name": "r²SCAN", "program": "dft", "known_error": "On alloys and other crystals with few anions or none in our tests, it missed measured formation enthalpies by 0.05 eV per atom and volumes by 1.5% on average. Its competing phases and elements may have used any of our builds. Put on one zero, their energies agreed within 0.13 meV per atom in nine of ten, but about one magnetic run in fifty ended in another state."}, "notes": ["A learned potential took the relaxation's first steps, and DFT finished it. No distortion of lower symmetry was looked for, except any that an order of spins or orbitals brings, so the crystal may be unstable against one.", "The hull is built from a list of measured and predicted phases of these elements, in the same method. Most of those were relaxed by a learned potential and then loosely by DFT, which in a few left the potential's cell as it was.", "The states at the Fermi level are averaged over about 0.1 eV.", "A label such as Zn1 counts that element's sites, in the structure's order.", "The formation energy is relative to bcc Rb and hcp Zn.", "Our list of phases has no other structure of this formula, so none was compared."], "values": {"formation_energy_eV_per_atom": -0.082, "energy_above_hull_meV_per_atom": 0, "cohesive_energy_eV_per_atom": 1.5, "band_gap_eV": 0.0, "states_at_fermi_level_per_eV_per_atom": 0.14, "unenhanced_sommerfeld_coefficient_mJ_per_K2_per_mol_of_atoms": 0.33, "density_g_per_cm3": 6.82, "volume_Å3_per_atom": 16.26, "magnetic_order": "none", "dimensions_of_bonding": 3, "is_polar": false, "nearest_neighbours_Å": {"Zn–Zn": 2.58, "Rb–Zn": 3.56}, "neighbours": {"Rb": "24 Zn at 3.56 Å", "Zn1": "12 Zn at 2.63 Å [icosahedron]", "Zn2": "10 Zn at 2.58 to 2.89 Å and 2 Rb at 3.56 Å"}, "lowest_mixture_of_other_formulas": [{"formula": "RbZn11", "space_group": "I4_1/amd", "share_of_atoms": 0.857, "formation_energy_eV_per_atom": -0.031, "structure_is_from": "Alexandria"}, {"formula": "Zn", "share_of_atoms": 0.143}], "energy_above_that_mixture_meV_per_atom": -56}, "structure": {"cell": {"a": 12.212}, "sites": [["Rb", "8a", 0.25, 0.25, 0.25], ["Zn", "8b", 0, 0, 0], ["Zn", "96i", 0, 0.1183, 0.1797]], "relaxed_in": "r²SCAN", "before_relaxation": {"source": "a calculated one from the Materials Project", "space_group": "Fm-3c", "cell": {"a": 12.234}, "sites": [["Rb", "8a", 0.25, 0.25, 0.25], ["Zn", "8b", 0, 0, 0], ["Zn", "96i", 0, 0.1184, 0.1799]]}}, "notes_on_the_results": {"notes": ["The relaxed crystal is itself among the listed phases, one from the Materials Project, and the Materials Project or the COD lists a sample in its space group.", "No lower state came from starting with parallel spins."]}, "run_times": {"relaxation_and_ground_state": ["r²SCAN single point, 4 runs (28 atoms): from 11 s (4×4×4 k-mesh, light settings) to 20 s (4×4×4 k-mesh, spin-polarised, light settings) on 4 vCPUs (AMD EPYC), summing to 65 s.", "r²SCAN single point (28 atoms, 6×6×6 k-mesh): 10 s on 16 vCPUs (AMD EPYC).", "r²SCAN relaxation (28 atoms, 5×5×5 k-mesh, 4 steps): 11 s on 16 vCPUs (AMD EPYC).", "r²SCAN single point with band energies (28 atoms, 5×5×5 k-mesh, bands at 29 k-points): 13 s on 16 vCPUs (AMD EPYC).", "Together these used 13 vCPU-minutes."]}}